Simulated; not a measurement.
{"formula": "Ba3AgUS6", "space_group": "R-3c", "property": "phonon spectrum", "method": {"name": "harmonic phonons by finite displacements in r²SCAN+rVV10", "program": "The DFT code for the forces and phonopy 4.13 for the interpolation, with our own scripts for the force constants and sums", "known_error": "In our tests of r²SCAN on magnetic insulators, mostly with a U, the highest optical frequency at Γ, without any longitudinal shift, was typically 1% from the measured one and at worst 35% (17 crystals), and the entropy, which lacks the spins' part, up to 22% too low (4)."}, "notes": ["The force constants are from frozen waves at 6 distinct wavevectors, on a superlattice that is at least 16 Å across.", "Its magnetic state has less symmetry than its space group, as has any distortion that comes with it, which can split modes, and where it makes two kinds of one named point, the softer is listed.", "The LO–TO splitting is from Born charges and ε∞ found by perturbation theory with PBEsol+U, on the crystal as relaxed in PBEsol+U, with a U of 4 eV on uranium, so the longitudinal modes and the highest frequency are less sure than the rest.", "The sums over the modes are given whether or not the crystal survives to each temperature, and leave out anharmonicity, thermal expansion and the spins' part.", "An instability between the calculated wavevectors could be missed, as could a weak one to a uniform strain.", "The Debye temperature is that of a Debye spectrum with the same mean frequency, and can lie far from the usual one, which rests on the sound waves.", "The dispersion's lines are in the reciprocal axes of the conventional cell, and run from Γ up to the wave that doubles the primitive cell. A point with * is interpolated, which is least sure for the lowest branches, and can make a real mode imaginary. At ζ = 0 the longitudinal modes have their shift for that direction. The moments make some equivalent directions unlike. Each line is only one of those, and its indices don't say which.", "Wavevectors q are in the reciprocal axes of the conventional cell.", "The vibrations are calculated without spin–orbit coupling, which can shift them with such heavy atoms.", "The remaining notes are on the crystal's structure and ground state.", "A partly filled 5f shell has several states in r²SCAN, and a calculation can end in one that is up to 0.1 eV per atom above the lowest, with another gap and another ranking of the magnetic orders.", "The ground state's moments on uranium are the spins alone, without the orbital moments that spin–orbit coupling brings. The real moments on uranium, and their order, may be quite different, or they may vanish.", "r²SCAN puts the filled 5f levels of uranium too high and the empty ones too low, so the real gap may be much wider than r²SCAN's.", "With spin–orbit coupling a gap in r²SCAN+rVV10 is usually too narrow, so it needn't be nearer the real one than the gap without.", "r²SCAN+rVV10 can choose the wrong magnetic order, or give one to a crystal that really has none."], "caution": "The crystal's structure or ground state is in some doubt; see the notes after the results.", "values": {"has_imaginary_modes": false, "highest_frequency_cm-1": 355, "optical_frequencies_at_gamma_cm-1": [17, 17, 18, 18, 65, 65, 69, 69, 69, 72, 72, 73, 73, 73, 73, 77, 83, 83, 102, 102, 103, 103, 110, 110, 112, 114, 114, 117, 124, 124, 127, 131, 131, 139, 144, 144, 150, 154, 154, 173, 173, 178, 178, 183, 183, 185, 193, 193, 193, 215, 220, 278, 278, 278, 282, 282, 299, 299, 299, 299, 303, 351, 355], "frequencies_at_zone_boundary_cm-1": {"q = (0, 1/2, 1)": [13, 16, 18, 19, 27, 35, 48, 50, 53, 62, 64, 66, 71, 72, 73, 75, 75, 79, 83, 83, 88, 95, 96, 99, 101, 106, 106, 112, 115, 116, 117, 117, 118, 124, 131, 140, 144, 145, 153, 153, 157, 166, 169, 172, 176, 176, 182, 185, 190, 190, 201, 202, 210, 220, 263, 274, 279, 285, 296, 297, 299, 302, 322, 329, 352, 355], "q = (1/2, 0, 1/2)": [17, 17, 18, 18, 41, 41, 46, 46, 58, 58, 61, 61, 71, 71, 74, 74, 81, 81, 82, 82, 85, 85, 92, 92, 110, 110, 111, 111, 115, 115, 122, 122, 123, 123, 128, 128, 147, 147, 156, 156, 162, 162, 165, 165, 174, 174, 188, 188, 193, 193, 197, 197, 216, 216, 273, 273, 285, 285, 293, 293, 298, 298, 324, 324, 353, 353], "q = (0, 0, 3/2)": [17, 17, 17, 17, 53, 53, 53, 53, 60, 60, 65, 65, 66, 66, 66, 66, 83, 83, 83, 83, 83, 83, 98, 98, 106, 106, 106, 106, 111, 111, 118, 118, 123, 123, 123, 123, 158, 158, 159, 159, 159, 159, 171, 171, 171, 171, 190, 190, 190, 190, 194, 194, 214, 214, 269, 269, 269, 269, 309, 309, 315, 315, 315, 315, 353, 353]}, "dispersion_cm-1": {"(ζ, 0, 0)": {"ζ = 0": [0, 0, 0, 17, 17, 18, 20, 65, 65, 69, 69, 69, 72, 73, 73, 73, 73, 73, 77, 83, 83, 102, 102, 103, 106, 110, 110, 112, 113, 114, 117, 124, 127, 131, 131, 133, 139, 144, 144, 150, 154, 163, 173, 175, 178, 183, 183, 185, 193, 193, 193, 199, 215, 219, 278, 278, 282, 282, 282, 299, 299, 299, 303, 331, 351, 355], "ζ = 3/4*": [15, 15, 19, 19, 29, 37, 52, 52, 56, 58, 66, 67, 69, 70, 72, 74, 76, 80, 81, 86, 88, 90, 94, 94, 99, 107, 110, 112, 114, 115, 117, 118, 122, 123, 134, 137, 145, 149, 153, 155, 160, 165, 166, 167, 172, 179, 183, 184, 190, 196, 197, 201, 210, 220, 263, 268, 279, 282, 296, 296, 304, 310, 321, 326, 352, 355], "ζ = 3/2": [13, 16, 18, 19, 27, 35, 48, 50, 53, 62, 64, 66, 71, 72, 73, 75, 75, 79, 83, 83, 88, 95, 96, 99, 101, 106, 106, 112, 115, 116, 117, 117, 118, 124, 131, 140, 144, 145, 153, 153, 157, 166, 169, 172, 176, 176, 182, 185, 190, 190, 201, 202, 210, 220, 263, 274, 279, 285, 296, 297, 299, 302, 322, 329, 352, 355]}, "(ζ, ζ, 0)": {"ζ = 0": [0, 0, 0, 17, 17, 18, 20, 65, 65, 69, 69, 69, 72, 73, 73, 73, 73, 73, 77, 83, 83, 102, 102, 103, 106, 110, 110, 112, 113, 114, 117, 124, 127, 131, 131, 133, 139, 144, 144, 150, 154, 163, 173, 175, 178, 183, 183, 185, 193, 193, 193, 199, 215, 219, 278, 278, 282, 282, 282, 299, 299, 299, 303, 331, 351, 355], "ζ = 1/3*": [13, 17, 18, 19, 23, 41, 44, 52, 56, 66, 67, 68, 70, 71, 72, 74, 77, 80, 80, 83, 86, 88, 94, 99, 100, 105, 108, 113, 114, 117, 118, 119, 125, 125, 131, 137, 145, 148, 150, 152, 160, 161, 167, 172, 175, 179, 185, 185, 189, 191, 199, 201, 212, 220, 264, 275, 279, 284, 294, 297, 298, 303, 318, 330, 351, 355], "ζ = 1/2": [13, 16, 18, 19, 27, 35, 48, 50, 53, 62, 64, 66, 71, 72, 73, 75, 75, 79, 83, 83, 88, 95, 96, 99, 101, 106, 106, 112, 115, 116, 117, 117, 118, 124, 131, 140, 144, 145, 153, 153, 157, 166, 169, 172, 176, 176, 182, 185, 190, 190, 201, 202, 210, 220, 263, 274, 279, 285, 296, 297, 299, 302, 322, 329, 352, 355]}, "(0, 0, ζ)": {"ζ = 0": [0, 0, 0, 17, 17, 18, 18, 65, 65, 69, 69, 69, 72, 72, 73, 73, 73, 73, 79, 83, 83, 102, 102, 103, 103, 110, 110, 113, 114, 117, 118, 124, 124, 127, 131, 131, 139, 144, 144, 150, 154, 154, 173, 173, 178, 178, 183, 183, 193, 193, 193, 201, 215, 219, 278, 278, 282, 282, 299, 299, 299, 299, 303, 327, 351, 355], "ζ = 3/4*": [15, 15, 19, 19, 30, 30, 51, 51, 52, 59, 68, 68, 68, 69, 71, 71, 75, 79, 82, 82, 87, 94, 94, 99, 104, 104, 113, 115, 115, 117, 118, 119, 119, 119, 133, 133, 149, 151, 151, 157, 159, 159, 163, 163, 174, 174, 187, 187, 190, 196, 196, 204, 211, 220, 267, 267, 283, 283, 296, 296, 297, 317, 317, 325, 352, 354], "ζ = 3/2": [17, 17, 17, 17, 53, 53, 53, 53, 60, 60, 65, 65, 66, 66, 66, 66, 83, 83, 83, 83, 83, 83, 98, 98, 106, 106, 106, 106, 111, 111, 118, 118, 123, 123, 123, 123, 158, 158, 159, 159, 159, 159, 171, 171, 171, 171, 190, 190, 190, 190, 194, 194, 214, 214, 269, 269, 269, 269, 309, 309, 315, 315, 315, 315, 353, 353]}}, "density_of_states": {"bin_width_cm-1": 20, "percent_of_modes": [6, 2, 5, 13, 9, 12, 6, 7, 7, 9, 4, 0, 0, 4, 5, 3, 2, 3]}, "mean_frequency_cm-1": 147, "mean_frequency_by_element_cm-1": {"Ag": 36, "Ba": 88, "U": 120, "S": 200}, "debye_temperature_of_the_mean_frequency_K": 282, "widest_gap_cm-1": 43, "branch_groups": [{"branches": 54, "range_cm-1": [0, 220], "kinetic_energy_percent": {"S": 46, "Ba": 33, "Ag": 11}}, {"branches": 10, "range_cm-1": [263, 331], "kinetic_energy_percent": {"S": 92}}, {"branches": 2, "range_cm-1": [351, 355], "kinetic_energy_percent": {"S": 99}}], "zero_point_energy_meV_per_atom": 27.4, "vibrational_free_energy_meV_per_atom": {"50 K": 26, "100 K": 19, "200 K": -6, "298 K": -42, "600 K": -197, "1000 K": -461}, "vibrational_entropy_J_per_K_mol_atoms": {"50 K": 7.5, "100 K": 16.9, "200 K": 30.8, "298 K": 40.0, "600 K": 56.9, "1000 K": 69.5}, "isochoric_heat_capacity_J_per_K_mol_atoms": {"50 K": 10.0, "100 K": 17.2, "200 K": 22.2, "298 K": 23.6, "600 K": 24.6, "1000 K": 24.8}, "isochoric_specific_heat_at_298_K_J_per_g_K": 0.273, "mean_on_site_force_constant_N_per_m": {"Ag": 14, "Ba": 71, "U": 287, "S": 88}, "rms_displacement_along_one_axis_at_298_K_Å": {"Ag": 0.39, "Ba": 0.113, "U": 0.087, "S": 0.122}, "rms_displacement_along_one_axis_at_0_K_Å": {"Ag": 0.082, "Ba": 0.041, "U": 0.03, "S": 0.058}, "rms_displacement_by_axis_at_298_K_Å": {"Ag": {"c": 0.131, "perpendicular to c": 0.468}, "Ba": {"c": 0.121, "perpendicular to c": 0.109}, "U": {"c": 0.085, "perpendicular to c": 0.088}, "S": {"c": 0.125, "perpendicular to c": 0.121}}}, "structure": {"cell": {"a": 12.209, "c": 13.889}, "sites": [["Ag", "6a", 0, 0, 0.25], ["Ba", "18e", 0.374, 0, 0.25], ["U", "6b", 0, 0, 0], ["S", "36f", 0.0263, 0.1848, 0.3895]], "relaxed_in": "r²SCAN+rVV10", "starting_structure": "a calculated one from the Materials Project"}, "ground_state": {"method": "r²SCAN+rVV10", "program": "dft", "energy_above_hull_meV_per_atom": 0, "magnetic_order": "antiferromagnetic"}, "notes_on_the_results": {"notes": ["The optical frequencies at Γ are without the shift of the longitudinal modes, which takes none above the highest.", "The zone's boundary is listed only where a wave doubles the cell. The softest mode there has 74% of its kinetic energy on Ag, 15% on Ba and 11% on S. Ag moves furthest.", "The forces are those of its calculated antiferromagnetic order at 0 K.", "The remaining notes are on the crystal's structure and ground state.", "The ground state's band edges weren't searched for again with spin–orbit coupling, so its gap with that may be too wide."]}, "run_times": {"this_property": ["r²SCAN+rVV10 single point, 161 runs (spin-polarised): from 4.3 min (44 atoms, 32 k-points) to 96 min (88 atoms, 16 k-points) on 16 vCPUs (AMD EPYC), summing to 107 h.", "PBEsol+U single point, 3 runs (44 atoms, spin-polarised): from 44 s (12 k-points) to 2.1 min (45 k-points) on 16 vCPUs (AMD EPYC), summing to 3.6 min.", "PBEsol+U search for the lowest filling of the orbitals (44 atoms, 4 k-points, spin-polarised, light settings): 70 s on 4 vCPUs (AMD EPYC).", "PBEsol+U relaxation (44 atoms, 12 k-points, spin-polarised, 6 steps): 3.0 min on 16 vCPUs (AMD EPYC).", "PBEsol+U single point with band energies, 3 runs (44 atoms, 45 k-points, spin-polarised): from 3.2 min (bands at 11 k-points) to 5.1 min (bands at 63 k-points) on 16 vCPUs, summing to 13 min.", "PBEsol+U DFPT permittivity and Born charges with their ground state (44 atoms, 24 k-points, 144-point k-mesh for the field's response in a reduced basis, spin-polarised): 24 min on 32 vCPUs (AMD EPYC).", "phonopy, phonon spectrum and thermal properties from given force constants (22 atoms): 6 s on 4 vCPUs (AMD EPYC).", "phonopy, phonon density of states from given force constants (22 atoms): 3 s on 4 vCPUs (AMD EPYC).", "phonopy, phonon dispersion from given force constants (22 atoms): 3 s on 4 vCPUs (AMD EPYC).", "Together these used 1735 vCPU-hours."]}}